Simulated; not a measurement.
{"formula": "La3Zn2Al3", "space_group": "Cmcm", "property": "optical response and colour of a metal", "method": {"name": "r²SCAN", "program": "dft", "known_error": "In our tests on 21 metals, its reflectance near 633 nm missed the measured one by 4 percentage points in the median, but by 19 to 28 in copper, TiN and AuAl₂, and in an earlier test by 38 in VN."}, "notes": ["The spectrum is that of independent particles, without local fields or spin–orbit coupling. The free electrons' damping isn't calculated, but taken as 0.1 eV. The transitions between bands are smeared by 0.1 eV, and their lifetimes, which would smooth peaks and dips, are left out.", "A reflectance is a flat surface's at normal incidence, and the colour is that of its mirror reflection in daylight. They and ε are means over polarisations. The film is free-standing and has that mean ε, and the sunlight is AM1.5G. The sphere is far smaller than the wavelength, and a value for a range is a mean over photon energy.", "r²SCAN misplaces the f levels of La, so the transitions from or to them are unreliable.", "The lowest plasmon is taken as the first energy at which ε₁ rises through zero with an ε₂ under 2, or under 5 if that zero is sharp. The strongest peak of energy loss can lie far higher. Over 8 eV ε₁ often grazes zero, so the plasmon can be many eV wide, and another zero could have counted. Its energy hasn't been tested against measurement."], "structure": {"cell": {"a": 4.694, "b": 10.895, "c": 15.408}, "sites": [["La", "4c", 0, 0.1148, 0.25], ["La", "8f", 0, 0.3959, 0.1076], ["Zn", "8f", 0, 0.3024, 0.5972], ["Al", "4c", 0, 0.8151, 0.25], ["Al", "8f", 0, 0.1138, 0.0353]], "relaxed_in": "r²SCAN", "starting_structure": "a calculated one from the Alexandria database"}, "values": {"unscreened_plasma_energy_of_free_electrons_eV": 1.7, "least_unscreened_plasma_energy_over_polarisations_eV": 1.57, "polarisation_of_plasmon_and_onset": "along b", "lowest_plasmon_eV": 12.37, "interband_onset_eV": null, "reflectance_percent": {"450 nm": 59, "550 nm": 59, "633 nm": 58, "650 nm": 59}, "permittivity_at_633_nm": {"ε1": -1.6, "ε2": 25}, "interband_ε2": {"0.5 eV": 66, "0.75 eV": 46, "1 eV": 38, "1.25 eV": 35, "1.5 eV": 28, "2 eV": 24, "3 eV": 11, "5 eV": 6.9}, "plasmonic_quality_−ε1/ε2_at_633_nm": 0.06, "colour_CIELAB": {"L*": 81, "a*": -1, "b*": 0, "C*": 1}, "sunlight_absorbed_by_an_opaque_piece_percent": 41, "daylight_through_a_10_nm_film_percent": 19, "width_of_hyperbolic_range_eV": 0.0, "absorption_of_a_small_sphere_in_water_um2_per_um3": {"400 to 700 nm": 15, "700 to 1350 nm": 4.4}, "mean_interband_ε2_from_800_to_2500_nm": 41}, "ground_state": {"method": "r²SCAN", "program": "dft", "energy_above_hull_meV_per_atom": 23, "magnetic_order": "none"}, "notes_on_the_results": {"notes": ["The free electrons' plasma energy is 1.70 eV (1.6 along a, 1.9 along b and 1.6 along c). The plasmon is given for light polarised along b, where the crystal conducts best. That polarisation's ε₁ first rises through zero at 0.14 eV, but with an ε₂ of 192 that is too damped to count as a plasmon. The lowest zero that is sharp, or has little loss, is the plasmon at 12.37 eV.", "For light polarised along b, the ε₂ of the transitions between bands is already over 1 at 0.3 eV, the lowest energy that is looked at, so no onset is given. A clear window, in which it stays under 1 just above the plasmon, is looked for only where the plasmon lies under 5 eV.", "At 633 nm, by axis, ε is 0.94 + 25i along a, −2.9 + 27i along b and −2.7 + 23i along c. Depending on the polarisation, it reflects 56% along a, 60% along b and 58% along c, a contrast of 4 points.", "The absorption of a small sphere of it in water has no strong, clear peak between 0.5 and 5 eV, but rises to 79 μm² per μm³ by 5 eV. The sphere's plasmon needs ε₁ near −3.5 and a small ε₂.", "From 1.63 eV to 2.05 eV, ε₁ is negative for one polarisation and positive for another, and that is the widest of several such stretches. But to count as hyperbolic it has to be larger in size than ε₂ in both, and no such range is 0.05 eV wide. Within that stretch it comes nearest at 1.85 eV, where ε is 2.1 + 26i along a, −2.0 + 27i along b and −1.2 + 27i along c."]}, "run_times": {"this_property": ["r²SCAN single point with independent-particle optics (16 atoms, 160 k-points, 181 empty bands, k·p interpolation between the k-points): 75 min on 16 vCPUs (AMD EPYC)."]}}